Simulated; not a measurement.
{"formula": "Sr2MgFeO6", "space_group": "Fm-3m", "property": "electric field gradients and quadrupole couplings", "method": {"name": "r²SCAN+U (U = 2.5 eV on Fe)", "program": "dft", "known_error": "In our tests on 74 crystals, none a known magnet or with a U, 83 quadrupole couplings lay typically 10% from the measured ones, but small ones can be far off, and in four salts with nearly degenerate d orbitals Fe's Mössbauer splittings were mostly 1.6 to 3 times too large."}, "notes": ["The gradients are for atoms at rest. Vzz is the tensor's principal value of largest size. A coupling is the size of eQVzz/h, for the isotope's tabulated quadrupole moment Q (Stone, IAEA, INDC(NDS)-0833, 2021).", "The gradients are those of the magnetic state, whose order, uneven filling of the orbitals or slight distortion can give a site a gradient or an asymmetry that the structure's symmetry forbids. Where it makes a site's atoms differ, the largest is given. An NQR line leaves out the hyperfine field of that order, which would split it.", "The remaining notes are on the crystal's structure and ground state.", "r²SCAN+U can choose the wrong magnetic order, or give one to a crystal that really has none."], "caution": "The crystal's structure or ground state is in some doubt; see the notes after the results.", "values": {"sites": {"Sr": {"Vzz_1e21_V_per_m2": 0.0}, "Mg": {"Vzz_1e21_V_per_m2": 0.0}, "Fe": {"Vzz_1e21_V_per_m2": 0.0}, "O": {"Vzz_1e21_V_per_m2": 7.21, "asymmetry": 0.0, "Vzz_axis": "along ⟨100⟩ (along its bonds to Fe and Mg)", "isotope": "17O", "quadrupole_coupling_size_MHz": 4.47, "highest_NQR_line_MHz": 1.34}}}, "structure": {"cell": {"a": 7.736}, "sites": [["Sr", "8c", 0.25, 0.25, 0.25], ["Mg", "4a", 0, 0, 0], ["Fe", "4b", 0.5, 0.5, 0.5], ["O", "24e", 0.2625, 0, 0]], "relaxed_in": "r²SCAN+U (U = 2.5 eV on Fe)", "starting_structure": "a calculated one from the Alexandria database"}, "ground_state": {"method": "r²SCAN+U", "program": "dft", "energy_above_hull_meV_per_atom": 57, "magnetic_order": "ferromagnetic"}, "notes_on_the_results": {"notes": ["Among the atoms of O, Vzz lies along 3 different directions.", "By Löwdin's projections, O's p orbital along the axis of Vzz holds 1.56 electrons, and the two across it 1.70 each on average. These counts move charge from anions to cations, so they compare only between sites with like neighbours, and to about 0.03 electron. In our tests an imbalance of under 0.2 electron followed the gradient poorly.", "The remaining notes are on the crystal's structure and ground state.", "The Fe ions lie on a symmetry axis and, by a rough count from the net moment, may have their d level partly filled. Uniform strains that split it led to no clearly lower state, but no run started from a Jahn–Teller distortion that alternates from ion to ion. So r²SCAN+U could have missed a gap that needs such a distortion, or an order of the orbitals or charges.", "The electrons with a U may settle in several states, and this is the lowest that a search found in this cell.", "The crystal comes out as a metal with its U, which suits insulators: a U favours moments, and an order of charges or orbitals that would open a gap can be missed."]}, "run_times": {"this_property": ["r²SCAN+U single point with electric field gradients, 2 runs (10 atoms, spin-polarised): 15 s (12×12×12 k-mesh) and 18 s (15×15×15 k-mesh) on 16 vCPUs (AMD EPYC).", "r²SCAN+U single point (10 atoms, 1,024 k-points, spin-polarised): 33 s on 4 vCPUs (AMD EPYC).", "Together these used 11 vCPU-minutes."]}}